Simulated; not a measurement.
{"series": "Ions by the loss of NMe2 from Si(NMe2)X, in the gas", "what_changes": "the ligand X", "about": "These values are gathered from the members' own records, and the series may have further members that aren't given here. A pair of members is compared in the methods that have both. The methods disagree on it if two put it in opposite orders, each by more than any stated margin, and it's otherwise too close to tell if one is within that margin. Signs are counted likewise. A percentage is null where the mean size is within the margin. Agreement between methods doesn't show that they're right.", "quantities": [{"quantity": "the threshold at 0 K of dissociative attachment, with the electron on what is lost, in eV", "methods_and_checks": ["A threshold is the least energy that an electron has to bring for the parts at rest, with no barrier or resonance calculated, and a negative one means that the step gives out energy. Single points in PySCF, in a triple-zeta basis with diffuse functions (quadruple zeta for CCSD(T)), on ωB97X-D3(BJ) structures, with a shared spin–orbit shift and, unless the value is vertical, zero-point energy. A member may never have been made. Each ion has the lowest form that any start reached. Other isomers weren't searched for, and may lie lower. Thresholds of attachment aren't checked against measurements."], "members": [{"member": "e⁻ + SiH(NMe2) → SiH + NMe2⁻ (X = H)", "ωB97M-V": 3.63, "PBE0-D3(BJ)": 3.54, "r²SCAN-D4": 3.46, "B2GP-PLYP-D3(BJ)": 3.61, "CCSD(T)": 3.6}, {"member": "e⁻ + SiEt(NMe2) → SiEt + NMe2⁻ (X = Et)", "ωB97M-V": 3.57, "PBE0-D3(BJ)": 3.45, "r²SCAN-D4": 3.36, "B2GP-PLYP-D3(BJ)": 3.53, "CCSD(T)": 3.55}, {"member": "e⁻ + SiF(NMe2) → SiF + NMe2⁻ (X = F)", "ωB97M-V": 3.74, "PBE0-D3(BJ)": 3.63, "r²SCAN-D4": 3.57, "B2GP-PLYP-D3(BJ)": 3.71, "CCSD(T)": 3.71}, {"member": "e⁻ + SiCl(NMe2) → SiCl + NMe2⁻ (X = Cl)", "ωB97M-V": 3.61, "PBE0-D3(BJ)": 3.5, "r²SCAN-D4": 3.41, "B2GP-PLYP-D3(BJ)": 3.59, "CCSD(T)": 3.58}, {"member": "e⁻ + SiBr(NMe2) → SiBr + NMe2⁻ (X = Br)", "ωB97M-V": 3.57, "PBE0-D3(BJ)": 3.45, "r²SCAN-D4": 3.35, "B2GP-PLYP-D3(BJ)": 3.54, "CCSD(T)": 3.53}, {"member": "e⁻ + SiI(NMe2) → SiI + NMe2⁻ (X = I)", "ωB97M-V": 3.49, "PBE0-D3(BJ)": 3.37, "r²SCAN-D4": 3.26, "B2GP-PLYP-D3(BJ)": 3.46, "CCSD(T)": 3.43}, {"member": "e⁻ + Si(NH2)(NMe2) → Si(NH2) + NMe2⁻ (X = NH2, amido)", "ωB97M-V": 3.31, "PBE0-D3(BJ)": 3.19, "r²SCAN-D4": 3.07, "B2GP-PLYP-D3(BJ)": 3.28, "CCSD(T)": 3.28}, {"member": "e⁻ + Si(NMe2)2 → Si(NMe2) + NMe2⁻ (X = NMe2, dimethylamido)", "ωB97M-V": 3.13, "PBE0-D3(BJ)": 2.98, "r²SCAN-D4": 2.86, "B2GP-PLYP-D3(BJ)": 3.06, "CCSD(T)": 3.07}, {"member": "e⁻ + Si(NMe2)(OH) → Si(OH) + NMe2⁻ (X = OH, hydroxo)", "ωB97M-V": 3.58, "PBE0-D3(BJ)": 3.46, "r²SCAN-D4": 3.38, "B2GP-PLYP-D3(BJ)": 3.55, "CCSD(T)": 3.55}, {"member": "e⁻ + Si(NMe2)(OMe) → Si(OMe) + NMe2⁻ (X = OMe, methoxo)", "ωB97M-V": 3.53, "PBE0-D3(BJ)": 3.41, "r²SCAN-D4": 3.33, "B2GP-PLYP-D3(BJ)": 3.49, "CCSD(T)": 3.5}, {"member": "e⁻ + Si(NMe2)(OEt) → Si(OEt) + NMe2⁻ (X = OEt, ethoxo)", "ωB97M-V": 3.53, "PBE0-D3(BJ)": 3.41, "r²SCAN-D4": 3.32, "B2GP-PLYP-D3(BJ)": 3.48, "CCSD(T)": 3.5}], "agreement": {"margin": 0.05, "all methods": {"on_each_member's_sign": {"agree": 11, "disagree": 0}, "on_each_pair's_order": {"agree": 37, "disagree": 0, "too_close_to_tell": 18}}, "PBE0-D3(BJ) against ωB97M-V": {"on_each_member's_sign": {"agree": 11, "disagree": 0}, "on_each_pair's_order": {"agree": 38, "disagree": 0, "too_close_to_tell": 17}, "mean_difference": -0.118, "mean_absolute_difference_as_percent_of_the_mean_size": 3.4, "mean_absolute_difference_in_changes_between_members_as_percent_of_their_mean_size": 7.7}, "r²SCAN-D4 against ωB97M-V": {"on_each_member's_sign": {"agree": 11, "disagree": 0}, "on_each_pair's_order": {"agree": 38, "disagree": 0, "too_close_to_tell": 17}, "mean_difference": -0.211, "mean_absolute_difference_as_percent_of_the_mean_size": 6.0, "mean_absolute_difference_in_changes_between_members_as_percent_of_their_mean_size": 19.0}, "B2GP-PLYP-D3(BJ) against ωB97M-V": {"on_each_member's_sign": {"agree": 11, "disagree": 0}, "on_each_pair's_order": {"agree": 38, "disagree": 0, "too_close_to_tell": 17}, "mean_difference": -0.0355, "mean_absolute_difference_as_percent_of_the_mean_size": 1.0, "mean_absolute_difference_in_changes_between_members_as_percent_of_their_mean_size": 8.7}, "CCSD(T) against ωB97M-V": {"on_each_member's_sign": {"agree": 11, "disagree": 0}, "on_each_pair's_order": {"agree": 37, "disagree": 0, "too_close_to_tell": 18}, "mean_difference": -0.0355, "mean_absolute_difference_as_percent_of_the_mean_size": 1.0, "mean_absolute_difference_in_changes_between_members_as_percent_of_their_mean_size": 7.2}}}, {"quantity": "the threshold at 0 K of dissociative ionisation, in eV", "methods_and_checks": ["A threshold is the least energy that an electron has to bring for the parts at rest, with no barrier or resonance calculated, and a negative one means that the step gives out energy. Single points in PySCF, in a triple-zeta basis with diffuse functions (quadruple zeta for CCSD(T)), on ωB97X-D3(BJ) structures, with a shared spin–orbit shift and, unless the value is vertical, zero-point energy. A member may never have been made. Each ion has the lowest form that any start reached. Other isomers weren't searched for, and may lie lower. The check that follows covers only the members that are marked as within it. On 16 measured thresholds of dissociative ionisation (of halomethanes, three hydrides and three carbonyls), ωB97M-V is off by a mean of 0.25 eV (2.1%), which passes the limit of 3% that was set beforehand, as do its trends."], "members": [{"member": "e⁻ + SiH(NMe2) → SiH⁺ + NMe2 + 2 e⁻ (X = H)", "ωB97M-V": 11.83, "PBE0-D3(BJ)": 12.02, "r²SCAN-D4": 12.06, "B2GP-PLYP-D3(BJ)": 11.94, "CCSD(T)": 12.03}, {"member": "e⁻ + SiEt(NMe2) → SiEt⁺ + NMe2 + 2 e⁻ (X = Et)", "ωB97M-V": 10.61, "PBE0-D3(BJ)": 10.65, "r²SCAN-D4": 10.62, "B2GP-PLYP-D3(BJ)": 10.77, "CCSD(T)": 10.88}, {"member": "e⁻ + SiF(NMe2) → SiF⁺ + NMe2 + 2 e⁻ (X = F)", "ωB97M-V": 11.37, "PBE0-D3(BJ)": 11.55, "r²SCAN-D4": 11.54, "B2GP-PLYP-D3(BJ)": 11.51, "CCSD(T)": 11.58}, {"member": "e⁻ + SiCl(NMe2) → SiCl⁺ + NMe2 + 2 e⁻ (X = Cl)", "ωB97M-V": 11.2, "PBE0-D3(BJ)": 11.34, "r²SCAN-D4": 11.29, "B2GP-PLYP-D3(BJ)": 11.33, "CCSD(T)": 11.39}, {"member": "e⁻ + SiBr(NMe2) → SiBr⁺ + NMe2 + 2 e⁻ (X = Br)", "ωB97M-V": 11.14, "PBE0-D3(BJ)": 11.24, "r²SCAN-D4": 11.18, "B2GP-PLYP-D3(BJ)": 11.23, "CCSD(T)": 11.31}, {"member": "e⁻ + SiI(NMe2) → SiI⁺ + NMe2 + 2 e⁻ (X = I)", "ωB97M-V": 11.05, "PBE0-D3(BJ)": 11.1, "r²SCAN-D4": 11.01, "B2GP-PLYP-D3(BJ)": 11.08, "CCSD(T)": 11.12}, {"member": "e⁻ + Si(NH2)(NMe2) → Si(NH2)⁺ + NMe2 + 2 e⁻ (X = NH2, amido)", "ωB97M-V": 10.41, "PBE0-D3(BJ)": 10.55, "r²SCAN-D4": 10.5, "B2GP-PLYP-D3(BJ)": 10.53, "CCSD(T)": 10.61}, {"member": "e⁻ + Si(NMe2)2 → Si(NMe2)⁺ + NMe2 + 2 e⁻ (X = NMe2, dimethylamido)", "ωB97M-V": 9.83, "PBE0-D3(BJ)": 9.91, "r²SCAN-D4": 9.84, "B2GP-PLYP-D3(BJ)": 9.87, "CCSD(T)": 9.99}, {"member": "e⁻ + Si(NMe2)(OH) → Si(OH)⁺ + NMe2 + 2 e⁻ (X = OH, hydroxo)", "ωB97M-V": 10.47, "PBE0-D3(BJ)": 10.63, "r²SCAN-D4": 10.59, "B2GP-PLYP-D3(BJ)": 10.6, "CCSD(T)": 10.69}, {"member": "e⁻ + Si(NMe2)(OMe) → Si(OMe)⁺ + NMe2 + 2 e⁻ (X = OMe, methoxo)", "ωB97M-V": 10.03, "PBE0-D3(BJ)": 10.16, "r²SCAN-D4": 10.1, "B2GP-PLYP-D3(BJ)": 10.1, "CCSD(T)": 10.22}, {"member": "e⁻ + Si(NMe2)(OEt) → Si(OEt)⁺ + NMe2 + 2 e⁻ (X = OEt, ethoxo)", "ωB97M-V": 9.91, "PBE0-D3(BJ)": 10.03, "r²SCAN-D4": 9.96, "B2GP-PLYP-D3(BJ)": 9.98, "CCSD(T)": 10.1}], "agreement": {"margin": 0.05, "all methods": {"on_each_member's_sign": {"agree": 11, "disagree": 0}, "on_each_pair's_order": {"agree": 54, "disagree": 0, "too_close_to_tell": 1}}, "PBE0-D3(BJ) against ωB97M-V": {"on_each_member's_sign": {"agree": 11, "disagree": 0}, "on_each_pair's_order": {"agree": 54, "disagree": 0, "too_close_to_tell": 1}, "mean_difference": 0.121, "mean_absolute_difference_as_percent_of_the_mean_size": 1.1, "mean_absolute_difference_in_changes_between_members_as_percent_of_their_mean_size": 7.5}, "r²SCAN-D4 against ωB97M-V": {"on_each_member's_sign": {"agree": 11, "disagree": 0}, "on_each_pair's_order": {"agree": 54, "disagree": 0, "too_close_to_tell": 1}, "mean_difference": 0.0764, "mean_absolute_difference_as_percent_of_the_mean_size": 0.8, "mean_absolute_difference_in_changes_between_members_as_percent_of_their_mean_size": 11.5}, "B2GP-PLYP-D3(BJ) against ωB97M-V": {"on_each_member's_sign": {"agree": 11, "disagree": 0}, "on_each_pair's_order": {"agree": 55, "disagree": 0}, "mean_difference": 0.0991, "mean_absolute_difference_as_percent_of_the_mean_size": 0.9, "mean_absolute_difference_in_changes_between_members_as_percent_of_their_mean_size": 6.5}, "CCSD(T) against ωB97M-V": {"on_each_member's_sign": {"agree": 11, "disagree": 0}, "on_each_pair's_order": {"agree": 55, "disagree": 0}, "mean_difference": 0.188, "mean_absolute_difference_as_percent_of_the_mean_size": 1.8, "mean_absolute_difference_in_changes_between_members_as_percent_of_their_mean_size": 6.5}}}, {"quantity": "the threshold at 0 K of dissociative attachment, with the electron on what remains, in eV", "methods_and_checks": ["A threshold is the least energy that an electron has to bring for the parts at rest, with no barrier or resonance calculated, and a negative one means that the step gives out energy. Single points in PySCF, in a triple-zeta basis with diffuse functions (quadruple zeta for CCSD(T)), on ωB97X-D3(BJ) structures, with a shared spin–orbit shift and, unless the value is vertical, zero-point energy. A member may never have been made. Each ion has the lowest form that any start reached. Other isomers weren't searched for, and may lie lower. Thresholds of attachment aren't checked against measurements."], "members": [{"member": "e⁻ + SiH(NMe2) → SiH⁻ + NMe2 (X = H)", "ωB97M-V": 2.97, "PBE0-D3(BJ)": 2.59, "r²SCAN-D4": 2.4, "B2GP-PLYP-D3(BJ)": 2.93, "CCSD(T)": 2.87}, {"member": "e⁻ + SiEt(NMe2) → SiEt⁻ + NMe2 (X = Et)", "ωB97M-V": 3.28, "PBE0-D3(BJ)": 2.88, "r²SCAN-D4": 2.69, "B2GP-PLYP-D3(BJ)": 3.18, "CCSD(T)": 3.16}, {"member": "e⁻ + SiF(NMe2) → SiF⁻ + NMe2 (X = F)", "ωB97M-V": 3.47, "PBE0-D3(BJ)": 3.08, "r²SCAN-D4": 2.94, "B2GP-PLYP-D3(BJ)": 3.41, "CCSD(T)": 3.39}, {"member": "e⁻ + SiCl(NMe2) → SiCl⁻ + NMe2 (X = Cl)", "ωB97M-V": 2.97, "PBE0-D3(BJ)": 2.6, "r²SCAN-D4": 2.44, "B2GP-PLYP-D3(BJ)": 2.89, "CCSD(T)": 2.87}, {"member": "e⁻ + SiBr(NMe2) → SiBr⁻ + NMe2 (X = Br)", "ωB97M-V": 2.8, "PBE0-D3(BJ)": 2.43, "r²SCAN-D4": 2.28, "B2GP-PLYP-D3(BJ)": 2.72, "CCSD(T)": 2.69}, {"member": "e⁻ + SiI(NMe2) → SiI⁻ + NMe2 (X = I)", "ωB97M-V": 2.54, "PBE0-D3(BJ)": 2.2, "r²SCAN-D4": 2.04, "B2GP-PLYP-D3(BJ)": 2.49, "CCSD(T)": 2.42}, {"member": "e⁻ + Si(NH2)(NMe2) → Si(NH2)⁻ + NMe2 (X = NH2, amido)", "note": "The singlet of Si(NH2)⁻ lies too close to its triplet to be sure of its spin.", "ωB97M-V": 3.85, "PBE0-D3(BJ)": 3.48, "r²SCAN-D4": 3.31, "B2GP-PLYP-D3(BJ)": 3.79, "CCSD(T)": 3.76}, {"member": "e⁻ + Si(NMe2)2 → Si(NMe2)⁻ + NMe2 (X = NMe2, dimethylamido)", "note": "The singlet of Si(NMe2)⁻ lies too close to its triplet to be sure of its spin.", "ωB97M-V": 3.54, "PBE0-D3(BJ)": 3.14, "r²SCAN-D4": 2.96, "B2GP-PLYP-D3(BJ)": 3.45, "CCSD(T)": 3.45}, {"member": "e⁻ + Si(NMe2)(OH) → Si(OH)⁻ + NMe2 (X = OH, hydroxo)", "ωB97M-V": 3.73, "PBE0-D3(BJ)": 3.35, "r²SCAN-D4": 3.2, "B2GP-PLYP-D3(BJ)": 3.67, "CCSD(T)": 3.65}, {"member": "e⁻ + Si(NMe2)(OMe) → Si(OMe)⁻ + NMe2 (X = OMe, methoxo)", "ωB97M-V": 3.64, "PBE0-D3(BJ)": 3.24, "r²SCAN-D4": 3.09, "B2GP-PLYP-D3(BJ)": 3.57, "CCSD(T)": 3.55}, {"member": "e⁻ + Si(NMe2)(OEt) → Si(OEt)⁻ + NMe2 (X = OEt, ethoxo)", "ωB97M-V": 3.65, "PBE0-D3(BJ)": 3.26, "r²SCAN-D4": 3.1, "B2GP-PLYP-D3(BJ)": 3.58, "CCSD(T)": 3.57}], "agreement": {"margin": 0.05, "all methods": {"on_each_member's_sign": {"agree": 11, "disagree": 0}, "on_each_pair's_order": {"agree": 52, "disagree": 0, "too_close_to_tell": 3}}, "PBE0-D3(BJ) against ωB97M-V": {"on_each_member's_sign": {"agree": 11, "disagree": 0}, "on_each_pair's_order": {"agree": 53, "disagree": 0, "too_close_to_tell": 2}, "mean_difference": -0.381, "mean_absolute_difference_as_percent_of_the_mean_size": 11.5, "mean_absolute_difference_in_changes_between_members_as_percent_of_their_mean_size": 4.0}, "r²SCAN-D4 against ωB97M-V": {"on_each_member's_sign": {"agree": 11, "disagree": 0}, "on_each_pair's_order": {"agree": 52, "disagree": 0, "too_close_to_tell": 3}, "mean_difference": -0.545, "mean_absolute_difference_as_percent_of_the_mean_size": 16.4, "mean_absolute_difference_in_changes_between_members_as_percent_of_their_mean_size": 6.3}, "B2GP-PLYP-D3(BJ) against ωB97M-V": {"on_each_member's_sign": {"agree": 11, "disagree": 0}, "on_each_pair's_order": {"agree": 52, "disagree": 0, "too_close_to_tell": 3}, "mean_difference": -0.0691, "mean_absolute_difference_as_percent_of_the_mean_size": 2.1, "mean_absolute_difference_in_changes_between_members_as_percent_of_their_mean_size": 4.1}, "CCSD(T) against ωB97M-V": {"on_each_member's_sign": {"agree": 11, "disagree": 0}, "on_each_pair's_order": {"agree": 53, "disagree": 0, "too_close_to_tell": 2}, "mean_difference": -0.0964, "mean_absolute_difference_as_percent_of_the_mean_size": 2.9, "mean_absolute_difference_in_changes_between_members_as_percent_of_their_mean_size": 3.5}}}]}